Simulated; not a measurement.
{"molecule": "Hf(OMe)4(CO)", "what": "The cross section and rate for the ionisation of carbonyltetramethoxohafnium by electrons, with its polarisability, in the gas", "formula": "C5H12HfO5", "ligands": {"OMe": "methoxo", "CO": "carbonyl"}, "about": "Each species is calculated as one molecule in vacuum, in its lowest form found. Molecules are chosen to fill series, and some have never been made.", "series": ["The ions of Hf(CO)X4, in the gas", "The ions of Hf(OMe)4L (L neutral), in the gas"], "method": {"structure": "The lowest form found of the neutral, a singlet, from starts that the learned potential OrbMol-v2 proposed. It was relaxed in ωB97X-D3(BJ), in PySCF.", "cross_section": "The binary-encounter-Bethe (BEB) model of Kim and Rudd (Phys. Rev. A 50, 3954), a formula with no fitted constant, on the binding and kinetic energies of Hartree–Fock orbitals from PySCF 2.15.1. Those are in def2-TZVP. The level with the largest share (98%) of the orbital that ωB97X-D3(BJ)'s ion lacks is moved to ωB97M-V's vertical ionisation energy, as is any that lies above that, and the others keep Hartree–Fock's energies, which are often too deep. The rates depend strongly on those levels, so they're rougher than the peak. It's the total over all the ions that a collision gives, but leaves out excitation followed by autoionisation. Orbitals of like energies are listed together. Atoms beyond Ne have that basis uncontracted, and SBKJC core potentials, after Huo and Kim (Chem. Phys. Lett. 319, 576). Ionisation from those cores is left out.", "on_G₀W₀'s_levels": "The same sum, on ωB97X-D3(BJ)'s orbitals in that basis, with their binding energies from PySCF's G₀W₀ (density-fitted, by analytic continuation), and with no level moved. Each estimates a band of the photoelectron spectrum, without spin–orbit coupling, though beyond about 20 eV a real band often breaks up into satellites. Levels that DFT puts deeper than 40 eV only keep DFT's energies, and are marked so. A level's make-up is Löwdin's, in the free atoms' orbitals.", "dipole_and_polarisability": "ωB97M-V without its VV10 term, in PySCF, with all electrons in x2c-TZVPPall and diffuse functions. The polarisability is the electronic part alone, from the dipole in small static fields."}, "checks_against_measurements": ["On 1 measured peak cross section of a transition metal's compound, BEB on Hartree–Fock's levels is off by 0.30 Å² (2.0%), but that is too few to judge. BEB on G₀W₀'s levels is off by 9.7%.", "The rates, and the cross sections away from the peak, aren't checked.", "On 23 measured first photoelectron bands of transition metals' compounds (mostly closed shells), G₀W₀ is off by a mean of 0.25 eV (2.6%) and at most 0.7 eV, which passes the limit of 5% that was set beforehand. Their deeper levels aren't checked.", "On 16 measured polarisabilities (of hydrides, halides, three metallocenes and OsO4), ωB97M-V is off by a mean of 0.31 Å³ (3.6%), which passes the limit of 6% that was set beforehand, as do its trends. It had no case like this one, so this counts as unchecked."], "vertical_ionisation_energy_eV": {"ωB97M-V": 9.55, "PBE0-D3(BJ)": 8.95, "r²SCAN-D4": 8.46, "B2GP-PLYP-D3(BJ)": 9.63}, "Hartree–Fock_orbitals_[binding_eV,kinetic_eV,electrons]": [[11.3, 54.1, 6, "moved to the ionisation energy"], [11.7, 52.7, 2], [12.0, 48.5, 4], [12.4, 45.1, 4], [15.5, 41.4, 2], [16.4, 34.8, 6], [16.4, 44.9, 6], [16.7, 36.1, 4], [16.9, 44.4, 6], [17.2, 43.0, 2], [17.8, 52.5, 4], [22.2, 71.9, 2], [24.4, 43.6, 8], [35.2, 70.8, 8], [41.7, 78.6, 2], [45.1, 43.4, 6], [81.4, 33.1, 2], [307.2, 436.1, 10], [559.3, 794.4, 10]], "BEB_cross_section_Å²": {"10 eV": 0.138, "12 eV": 0.81, "15 eV": 2.65, "20 eV": 6.94, "30 eV": 14.5, "50 eV": 21.5, "70 eV": 23.7, "100 eV": 23.9, "200 eV": 19.9, "500 eV": 12.1, "1000 eV": 7.47}, "its_peak": {"eV": 86, "Å²": 24.0}, "BEB_rate_coefficient_for_Maxwellian_electrons_m³_per_s": {"kT = 2 eV": {"value": 4.7e-16, "with_the_methods'_highest_and_lowest_ionisation_energies": [4.6e-16, 8.3e-16]}, "kT = 3 eV": {"value": 3.8e-15, "with_the_methods'_highest_and_lowest_ionisation_energies": [3.7e-15, 5.4e-15]}, "kT = 5 eV": {"value": 2.6e-14, "with_the_methods'_highest_and_lowest_ionisation_energies": [2.6e-14, 3.1e-14]}, "kT = 10 eV": {"value": 1.4e-13, "with_the_methods'_highest_and_lowest_ionisation_energies": [1.4e-13, 1.6e-13]}}, "on_G₀W₀'s_levels": {"G₀W₀_levels_[binding_eV,kinetic_eV,electrons,make-up]": [[9.9, 57.9, 6, "77% O 2p"], [10.2, 55.9, 2, "72% O 2p"], [10.6, 50.9, 4, "66% O 2p"], [11.1, 47.0, 4, "52% O 2p"], [14.1, 42.8, 2, "37% C 2p, 36% C 2s"], [15.0, 38.5, 6, "43% C 2p, 30% O 2p"], [15.2, 33.7, 8, "47% C 2p, 25% O 2p"], [15.2, 46.1, 6, "44% O 2p, 31% C 2p"], [15.5, 45.4, 4, "44% O 2p, 29% C 2p"], [17.1, 54.4, 4, "69% O 2p, 28% C 2p"], [19.9, 72.6, 2, "63% O 2p, 21% O 2s"], [21.7, 45.6, 8, "35% C 2s, 31% H 1s"], [29.8, 70.9, 8, "63% O 2s"], [36.0, 79.9, 2, "58% O 2s"], [40.8, 43.0, 6, "94% Hf 5p", "DFT's"], [72.8, 33.6, 2, "97% Hf 5s", "DFT's"], [281.1, 435.6, 10, "99% C 1s", "DFT's"], [522.9, 793.8, 10, "100% O 1s", "DFT's"]], "BEB_cross_section_Å²": {"10 eV": 0.0307, "12 eV": 1.14, "15 eV": 3.27, "20 eV": 8.88, "30 eV": 17.3, "50 eV": 24.9, "70 eV": 27.0, "100 eV": 27.0, "200 eV": 22.2, "500 eV": 13.4, "1000 eV": 8.24}, "its_peak": {"eV": 82, "Å²": 27.3}, "BEB_rate_coefficient_for_Maxwellian_electrons_m³_per_s": {"kT = 2 eV": 5.9e-16, "kT = 3 eV": 4.9e-15, "kT = 5 eV": 3.2e-14, "kT = 10 eV": 1.7e-13}, "agreement": "Its first level, at 9.84 eV, is 3% above ωB97M-V's vertical ionisation energy. Its peak is 13% above that on Hartree–Fock's levels, and its rate at kT = 3 eV is 27% above theirs."}, "in_ωB97M-V": {"dipole_moment_D": 1.05, "mean_polarisability_Å³": 18.6}, "atoms_in_ωB97X-D3(BJ)_Å": "Hf 0.000 0.000 0.000; C -0.798 0.627 3.148; O -0.556 0.528 1.782; H -1.883 0.683 3.353; H -0.394 -0.248 3.692; H -0.326 1.534 3.568; C 3.277 -0.436 -0.109; O 1.926 -0.119 -0.204; H 3.675 -0.763 -1.086; H 3.866 0.438 0.223; H 3.447 -1.254 0.618; C -1.576 -2.739 -1.067; O -0.909 -1.607 -0.611; H -2.671 -2.607 -1.000; H -1.305 -3.628 -0.465; H -1.321 -2.953 -2.120; C -0.918 2.512 -1.962; O -0.565 1.427 -1.167; H -1.630 2.206 -2.751; H -0.029 2.947 -2.455; H -1.397 3.304 -1.359; C 0.708 -2.316 1.620; O 0.703 -3.395 1.947", "run_times": ["ωB97X-D3(BJ) relaxations of a neutral species, with its vibrations, and its single points in four functionals and with spin–orbit coupling, and its ions at that structure, its Hartree–Fock orbitals and its dipole in small fields, in PySCF (23 atoms): 1,866 s on 16 vCPUs (AMD EPYC).", "ωB97X-D3(BJ) single points of a neutral and its cation, with the neutral's Hartree–Fock orbitals and G0W0 levels, in PySCF (23 atoms): 274 s on 16 vCPUs (Intel Xeon)."]}